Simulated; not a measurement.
{"formula": "K4Zn3SnF12", "space_group": "Im-3m", "property": "spin–orbit splittings at the band edges", "method": {"name": "r²SCAN with spin–orbit coupling", "program": "dft", "known_error": "In our tests on 11 semiconductors with no atom heavier than tellurium, r²SCAN's split-off energies were typically 5% under the measured ones (in Carrier and Wei, arXiv:cond-mat/0403409), while its gaps are usually too narrow, and its spin splittings have had only one test against measurement (Sakano et al., arXiv:1205.3005)."}, "notes": ["The bands, and so the gap, were made self-consistent with spin–orbit coupling, with no atom moved.", "The crystal has an inversion, which with time reversal keeps every level twofold, so no band's spins are split.", "The remaining notes are on the crystal's structure and ground state.", "The gap of a halide in r²SCAN is typically 25 to 35% too narrow, by our tests."], "values": {"r²SCAN_gap_without_the_coupling_eV": 3.6, "r²SCAN_gap_with_the_coupling_eV": 3.58, "valence_top_at": "H", "conduction_bottom_at": "N", "valence_spin_splitting_meV": 0, "valence_spin_splitting_coefficient_α_eV_Å": 0, "conduction_spin_splitting_meV": 0, "conduction_spin_splitting_coefficient_α_eV_Å": 0}, "structure": {"cell": {"a": 8.412}, "sites": [["K", "8c", 0.25, 0.25, 0.25], ["Zn", "6b", 0, 0.5, 0.5], ["Sn", "2a", 0, 0, 0], ["F", "12d", 0.25, 0, 0.5], ["F", "12e", 0.27, 0, 0]], "relaxed_in": "r²SCAN", "starting_structure": "a calculated one from the Alexandria database"}, "ground_state": {"method": "r²SCAN", "program": "dft", "energy_above_hull_meV_per_atom": 77, "magnetic_order": "none"}, "notes_on_the_results": {"notes": ["Without the coupling, neither edge is a threefold level that lies clear of the other bands, so no split-off energy is given."]}, "run_times": {"this_property": ["r²SCAN+SOC single point with band energies (20 atoms, 32 k-points, with a search for the band edges over many further k-points): 18 s on 16 vCPUs (Intel Xeon)."]}}